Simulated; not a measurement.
{"formula": "Zn2SiO4", "space_group": "I-42d", "property": "surface energy and band edges", "of": {"face": "(0 0 1)", "termination": "2 O, with half a plane of Zn at 0.11 Å and Si at 0.91 Å beneath it as cut"}, "method": {"name": "r²SCAN on a slab, with HSE06 for the band edges that are marked so", "program": "dft", "known_error": "In our tests on ten faces, ionisation energies were on average 0.4 eV off in HSE06 and 0.8 in r²SCAN, and up to 1.1 and 1.7 too low (MgO), and seven faces' affinities 0.3 and 0.4 eV off on average, and up to 0.9 and 1.2; the surface energy is untested."}, "notes": ["The band edges are the crystal's own, and leave out the face's states in the gap.", "The cut isn't flat, but goes round some atoms.", "The cut breaks 16.3 Zn–O (1.96 Å) bonds per nm², for the two new faces together.", "The slab is bare and stoichiometric. A learned potential (PET-OMat) chose its cut and starting positions, from which r²SCAN relaxed it, with its middle held. A reconstruction may have been missed.", "The remaining notes are on the crystal's structure and ground state.", "The measured crystal that matches it was made under high pressure, and may be only metastable at normal pressure.", "A real form can lie above another if it is made at high pressure or temperature. DFT can also misrank two forms, as r²SCAN puts rutile above anatase, and hcp Co above bcc.", "The gap in r²SCAN is typically 20 to 30% too narrow, by our tests."], "caution": "Some of these results are doubtful; see the notes after them.", "structure": {"cell": {"a": 7.013, "c": 6.441}, "sites": [["Zn", "8d", 0.3438, 0.25, 0.125], ["Si", "4a", 0, 0, 0], ["O", "16e", 0.0151, 0.693, 0.3921]], "relaxed_in": "r²SCAN", "starting_structure": "a measured one from the Crystallography Open Database", "slab": {"atoms": 84, "thickness_A": 19.3, "surface_cell": {"a": 7.01, "b": 7.01, "gamma": 90.0}}}, "values": {"surface_energy_J_per_m2": 1.37, "ionisation_energy_eV": 7.64, "electron_affinity_eV": 4.24, "ionisation_energy_hse06_eV": 8.53, "electron_affinity_hse06_eV": 3.79, "gap_at_face_eV": 2.59, "filled_surface_states_above_valence_top_eV": 0.82, "tensile_surface_stress_averaged_over_directions_N_per_m": 2.3, "outer_atoms_move_out_from_slab_middle_A": {"O": 0.03}}, "ground_state": {"method": "r²SCAN", "program": "dft", "energy_above_hull_meV_per_atom": 16, "magnetic_order": "none"}, "notes_on_the_results": {"notes": ["Relaxing moves Zn atoms by up to 2.1 Å, so the values are of a face that has rearranged, and may no longer end as it was cut.", "The remaining notes are on the crystal's structure and ground state.", "The crystal lies 16 meV per atom above another structure of this formula, a measured one (COD 9007627) in space group R-3."]}, "run_times": {"this_property": ["The learned potential PET-OMat, first guess at the structure, which DFT may not use (14 atoms): 11 s on 4 vCPUs (Intel Xeon).", "The learned potential PET-OMat, screening and relaxations of candidate slabs, 3 runs (at most 128 atoms): from 2.4 min (1 face) to 7.0 min (13 faces) on 16 vCPUs, summing to 12 min.", "r²SCAN relaxation in a fixed cell, 5 runs (cell with vacuum): from 37 s (84 atoms, 6 k-points, 5 steps) to 78 s (140 atoms, 6 k-points, 5 steps) on 16 vCPUs (AMD EPYC), summing to 4.2 min.", "r²SCAN relaxation in a fixed cell (56 atoms, 9 k-points, cell with vacuum, 5 steps): 61 s on 4 vCPUs (AMD EPYC 9R45).", "r²SCAN single point, 6 runs (cell with vacuum): from 19 s (84 atoms, 4 k-points) to 92 s (70 atoms, 16 k-points) on 16 vCPUs (AMD EPYC), summing to 4.0 min.", "r²SCAN single point, 6 runs: from 10 s (14 atoms, 72 k-points) to 41 s (56 atoms, 9 k-points, cell with vacuum) on 4 vCPUs, summing to 2.6 min.", "r²SCAN single point with band energies, 3 runs (cell with vacuum): from 62 s (84 atoms, 9 k-points, bands at 16 k-points) to 2.9 min (70 atoms, 16 k-points, bands at 38 k-points) on 16 vCPUs, summing to 6.5 min.", "r²SCAN single point with band energies, 2 runs (14 atoms, bands at 1 k-point): 6 s (32 k-points) and 6 s (45 k-points) on 4 vCPUs (AMD EPYC).", "HSE06 single point with band energies (14 atoms, 32 k-points, bands at 1 k-point): 19 s on 16 vCPUs (AMD EPYC).", "HSE06 single point, 2 runs (cell with vacuum): 3.2 min (42 atoms, 9 k-points) and 5.4 min (56 atoms, 4 k-points) on 16 vCPUs (AMD EPYC).", "HSE06 single point, unfinished (84 atoms, 4 k-points, cell with vacuum): 5.0 h on 16 vCPUs (AMD EPYC).", "Together these used 90 vCPU-hours.", "These runs were for 3 cuts of its faces together."]}}